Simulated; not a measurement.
{"formula": "YZrFe4", "space_group": "F-43m", "property": "Bader charges", "method": {"name": "r²SCAN, with Bader's analysis of the density", "program": "our DFT code", "known_error": "In our tests on over 100 crystals, our DFT code's and VASP's mean charges of an element differed by 0.01 e in the median, and by about 0.3 e at most, in perchlorates, where our DFT code's match a calculation with all the electrons."}, "notes": ["A Bader charge is not an oxidation state: in a salt it's usually smaller, and in an alloy it also counts how the atoms share the space.", "Our own script averages the atoms' charges, and gives any maximum of the density on a bond between two like atoms of a non-metal or metalloid to those atoms.", "Electrons between the atoms, as in an electride, count as an atom's unless the density has a maximum there.", "The remaining notes are on the crystal's structure and ground state.", "r²SCAN puts the magnetic metals Cr, Fe and Co too low in energy beside many of their compounds, so one that has been made can seem unstable, most of all where that element is among its competing phases.", "r²SCAN can give a metal moments that are too large, or that the real one lacks, and can choose the wrong order."], "structure": {"cell": {"a": 7.231}, "sites": [["Y", "4a", 0, 0, 0], ["Zr", "4c", 0.25, 0.25, 0.25], ["Fe", "16e", 0.625, 0.625, 0.625]], "relaxed_in": "r²SCAN", "starting_structure": "a calculated one from the Materials Project"}, "values": {"mean_charges_e": {"Y": 1.43, "Zr": 1.21, "Fe": -0.66}, "mean_basin_volumes_Å3": {"Y": 14.3, "Zr": 15.8, "Fe": 16.1}}, "ground_state": {"method": "r²SCAN", "program": "our DFT code", "energy_above_hull_meV_per_atom": 34, "magnetic_order": "ferrimagnetic"}, "run_times": {"this_property": ["Our DFT code, r²SCAN single point with Bader charges (6 atoms, 1,024 k-points, spin-polarised): 38 s on 4 vCPUs (AMD EPYC)."]}}